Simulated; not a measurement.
{"formula": "CaAuGa", "space_group": "P-6m2", "property": "electric field gradients and quadrupole couplings", "method": {"name": "r²SCAN", "program": "dft", "known_error": "These runs use's own PAW data, which differ from the ground state's."}, "notes": ["The gradients are for atoms at rest. Vzz is the tensor's principal value of largest size. A coupling is the size of eQVzz/h, for the isotope's tabulated quadrupole moment Q (Stone, IAEA, INDC(NDS)-0833, 2021).", "Spin–orbit coupling is left out, which can move the gradients at and beside Au. In our tests it moved some heavy elements' by next to nothing, and Bi's in Bi₂Se₃ by over half."], "caution": "Some of these results are doubtful; see the notes after them.", "values": {"sites": {"Ca": {"Vzz_1e21_V_per_m2": -0.51, "asymmetry": 0.0, "isotope": "43Ca", "quadrupole_coupling_size_MHz": 0.507, "highest_NQR_line_MHz": 0.109}, "Au": {"Vzz_1e21_V_per_m2": 39.5, "asymmetry": 0.0, "Vzz_axis": "along c", "isotope": "197Au", "quadrupole_coupling_size_MHz": 523, "highest_NQR_line_MHz": 262}, "Ga": {"Vzz_1e21_V_per_m2": 11.7, "asymmetry": 0.0, "isotope": "69Ga", "quadrupole_coupling_size_MHz": 48.5, "highest_NQR_line_MHz": 24.2}}}, "structure": {"cell": {"a": 4.509, "c": 3.72}, "sites": [["Ca", "1a", 0, 0, 0], ["Au", "1d", "1/3", "2/3", 0.5], ["Ga", "1f", "2/3", "1/3", 0.5]], "relaxed_in": "r²SCAN", "starting_structure": "a calculated one from the Alexandria database"}, "ground_state": {"method": "r²SCAN", "program": "dft", "energy_above_hull_meV_per_atom": 30, "magnetic_order": "none"}, "notes_on_the_results": {"notes": ["By Löwdin's projections in the DFT code, Au's d orbitals hold 9.61 electrons, and dxy + dx²−y² − (dxz + dyz)/2 − dz² is −0.08, with z along the axis of Vzz. These counts move charge from anions to cations, so they compare only between sites with like neighbours, and to about 0.03 electron. A positive imbalance makes Vzz more positive, but uneven p orbitals, which aren't counted, often outweigh it.", "The gradient at Au is less sure than the known error says. Those of linear gold(I) were 11 to 38% too small, and those of square-planar gold(III) up to 1.9 mm/s off, most of all where the measured one is near zero.", "At Ca and Ga, a coarser mesh of k-points may change the gradient by up to a quarter, or by 0.04 × 10²¹ V/m² where it is small.", "The remaining notes are on the crystal's structure and ground state.", "The crystal lies 30 meV per atom above another structure of this formula, one built by analogy with a form of AcAuGa, in space group Imm2.", "Another structure of this formula, a measured one (COD 1510615) in space group Pnma, lies 23 meV per atom below the crystal."]}, "run_times": {"this_property": ["r²SCAN single point with electric field gradients (3 atoms, 18,750 k-points): 75 s on 4 vCPUs (Intel Xeon).", "r²SCAN single point with electric field gradients on a coarser k-mesh as a check (3 atoms, 7,128 k-points): 46 s on 4 vCPUs (Intel Xeon).", "r²SCAN single point (3 atoms, 4,050 k-points): 40 s on 4 vCPUs (Intel Xeon).", "Together these used 11 vCPU-minutes."]}}